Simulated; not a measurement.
{"property": "migration barrier, by several methods", "host": "CaF2", "host_structure": "fluorite-type", "defect": "interstitial Cu", "charge": 1, "unpaired_electrons": 0, "definition": "The highest point of the lowest path that was found on which the guest can travel without end in at least one direction, counted from the defect's lowest form (a form is a relaxed local minimum), at a fixed charge and spin. As for diffusion in equilibrium, the path needn't pass through that form, though a guest that starts there has to get out of it first. The guest may take a host atom's site while that atom stays beside it (within 3.3 Å for the lowest form, unless the path has a lower one, and about 4.7 Å on the way, or 0.3 Å more in the larger cell). It leaves out the energy to form the defect, and any trapping at others. That path is r²SCAN's, for travel in all three dimensions. A rough first look in r²SCAN tried the charges +2, +1 and 0. This one was taken as the lowest of those over part of the gap. It needn't be the stable one at a given Fermi level.", "in_every_method": "The structures are r²SCAN's, in fixed supercells on the host's r²SCAN lattice, and the other methods' values are at those. A method shares the doubts of those that it builds on. There is no zero-point, thermal or spin–orbit term, and the two functionals have no added dispersion term. The values are for supercells with no spin polarisation, and a state with opposite moments on two parts of the defect can be lower. A charged cell has a uniform background, and no correction, which would nearly cancel in a barrier.", "check_against_measurements": "Only the two functionals were set against measurements of anything like this defect. The search can miss a lower form or path, which no later method would mend, and a measured barrier can include trapping or be along a harder direction.", "methods": [{"method": "r²SCAN", "program": "dft", "how": "Plane-wave PAW DFT, on the host's r²SCAN lattice, with the supercell fixed and all atoms free. Forms were relaxed from many starts and joined by climbing-image elastic bands, in r²SCAN at 420 eV, in 81 sites with one mean-value k-point. The search then went on from its low forms and hops in 324 sites with the Γ point. In all it took 39 relaxations and 14 bands in r²SCAN. r²SCAN's barrier is from single points on the deciding structures, at 520 eV with one mean-value k-point. Those runs were made earlier, and aren't among the times below.", "known_error": "It missed 10 loosely measured barriers of interstitials, most in nitrides, by 0.43 eV on average (at worst 1.15 too low).", "barrier_eV": 1.43}, {"method": "HSE06", "program": "dft", "how": "r²SCAN's value, plus the change from r²SCAN to HSE06 in self-consistent single points, in 81 sites at 520 eV with one mean-value k-point.", "known_error": "With its own structures it did about as well as r²SCAN on those.", "doubts": ["Some of these results are doubtful; see the notes after them."], "barrier_eV": 1.52, "notes_on_the_results": {"doubts": ["r²SCAN's value in the smaller cell, where this and the later corrections are taken, differs from the larger cell's by 0.27 eV."]}}, {"method": "RPA+ on r²SCAN's orbitals", "program": "dft", "how": "r²SCAN's value, plus the change from r²SCAN to exact exchange with random-phase correlation and a local short-range correction, evaluated once on r²SCAN's orbitals. That is for the whole cell of 81 sites at 500 eV, without the cores' correlation, at the one k-point (½, ½, 0).", "known_error": "It wasn't checked on this sort of defect, and was no nearer than r²SCAN to other guests' measured barriers. Another k-point moved its change by up to 0.24 eV in a test with a small gap, and by 0.03 or less in four others.", "barrier_eV": 1.56, "each_run_with_its_scf": ["16.1 minutes on 32 vCPUs, with 19 GiB", "15.6 minutes on 32 vCPUs, with 19 GiB"]}, {"method": "RPA+ on HSE06's orbitals", "program": "dft", "how": "HSE06's value, plus the change from HSE06 to exact exchange with random-phase correlation and a local short-range correction, evaluated once on HSE06's orbitals. That is for the whole cell of 81 sites at 500 eV, without the cores' correlation, at the one k-point (½, ½, 0).", "known_error": "It wasn't checked on this sort of defect, and was no nearer than r²SCAN to other guests' measured barriers. Other k-points moved its change by up to 0.05 eV in five hops in Si and Ge.", "barrier_eV": 1.59, "each_run_with_its_scf": ["20.5 minutes on 32 vCPUs, with 28 GiB", "24.6 minutes on 32 vCPUs, with 28 GiB"]}, {"method": "CCSD(T) embedded in RPA+", "program": "dft", "how": "The value in RPA+ on HSE06's orbitals, plus the change when coupled cluster with singles, doubles and perturbative triples replaces it for 82 electrons on and around 1 Cu and 8 F, in the same cell and at the same k-point. It keeps about 8 to 11 virtual natural orbitals for each occupied one, with an MP2 correction for more. The rest of the crystal stays in RPA+.", "known_error": "It wasn't checked on this sort of defect, and was no nearer than r²SCAN to other guests' measured barriers. A larger region or more virtual orbitals moved it by up to 0.03 eV in five simple closed-shell hops.", "barrier_eV": 1.63, "each_run_with_its_scf_and_rpa": ["107.5 minutes on 60 vCPUs, with 54 GiB", "97.2 minutes on 60 vCPUs, with 53 GiB"]}], "warnings_in_those_runs": {"correlation_precision": "With these settings, the correlated method runs partly below double precision."}, "structures": {"about": "r²SCAN's places in the smaller cell, in Å, of the atoms near the change, at the minimum and then at the saddle, where like atoms are paired by nearness. The saddle needn't lie beside the minimum, so the arrows needn't show a single hop, and an atom's periodic image may be nearer to the guest than the place that is shown. A star marks CCSD(T)'s region.", "unit_cell_ang": [[5.439, 0.0, 0.0], [0.0, 5.439, 0.0], [0.0, 0.0, 5.439]], "supercell_ang": [[0.0, 8.158, 8.158], [8.158, 0.0, 8.158], [8.158, 8.158, 0.0]], "atoms": ["Cu* 0.00 0.00 0.00 → 0.00 -1.35 1.36", "F* 1.32 -1.32 1.32 → 1.72 -1.07 1.64", "F* -1.33 -1.32 1.32 → -1.71 -1.63 1.08", "F* -1.32 1.33 1.32 → -1.34 1.19 1.46", "F* 1.32 -1.31 -1.33 → 1.34 -1.46 -1.18", "F* -1.32 -1.32 -1.33 → -1.33 -1.45 -1.45", "F* -1.32 1.33 -1.33 → -1.37 1.33 -1.31", "F* 1.33 1.33 1.33 → 1.34 1.45 1.45", "F* 1.33 1.33 -1.33 → 1.37 1.32 -1.33", "Ca 0.00 0.01 2.85 → 0.10 0.38 3.09", "Ca 0.00 -2.84 0.00 → -0.10 -3.08 -0.37", "Ca -2.84 0.01 0.00 → -2.80 0.03 -0.03", "Ca 2.85 0.01 0.00 → 2.80 0.04 -0.03", "Ca 0.00 0.01 -2.85 → -0.01 0.00 -2.71", "Ca 0.00 2.85 0.00 → 0.01 2.71 0.00", "F -1.36 -1.36 4.08 → -1.34 -1.25 3.90", "F 1.37 -4.07 1.36 → 1.34 -3.89 1.25", "F 1.37 -1.36 4.08 → 1.34 -1.26 4.16", "F -1.36 -4.07 1.36 → -1.33 -4.15 1.26"]}, "run_times": ["r²SCAN single point, in the DFT code, 2 runs (82 atoms): 8 to 9 s each on 16 vCPUs (AMD EPYC).", "HSE06 single point, in the DFT code, 2 runs (82 atoms): 39 s each on 16 vCPUs (AMD EPYC).", "RPA+ single point on r²SCAN's orbitals, in the DFT code, 2 runs (82 atoms): 937 to 970 s each on 32 vCPUs (AMD EPYC).", "RPA+ single point on HSE06's orbitals, in the DFT code, 2 runs (82 atoms): 1,231 to 1,480 s each on 32 vCPUs (AMD EPYC).", "CCSD(T) within RPA+ single point on HSE06's orbitals, in the DFT code, 2 runs (82 atoms): 5,831 to 6,450 s each on 60 vCPUs (Intel Xeon)."]}